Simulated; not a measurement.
{"material": "amorphous Er₂Mg₂O₅ on GaN", "family": "amorphous insulators on GaN and silicon carbide", "design": {"channel": "GaN", "host": "Mg", "guest": "Er", "share": 0.5, "nitrogen": 0}, "what": "one cell of amorphous Er₂Mg₂O₅", "formula": "Er24Mg24O60", "method": "Quenched from the melt with the learned potential PET-MAD, which also gave the vibrations, and relaxed with its cell in r²SCAN (our DFT code). The gap with vibrations is from one snapshot, so its difference from the gap at rest is noisy. A gap is at Γ. It passes over one filled level for every 20 anions, and up to as many empty ones that are spread over fewer than ten atoms. The optical permittivity is from r²SCAN in VASP.", "check_against_measurements": {"summary": "Barriers for holes were compared with 18 photoemission values from three groups, mostly of simple oxides on GaN. A change of insulator within one group's values was 0.63 eV off, against 1.03 eV for predicting no change, but among the metal oxides alone it was hardly better than predicting no change. Barriers for electrons failed the same check (1.6 eV off, no better than no change), and oxynitrides, the interface's own dipole and the other properties are unchecked.", "properties": {"barrier for holes": {"bar": "missed, with an error in a change of 0.63 eV, where 0.5 was allowed and predicting no change gives 1.03", "least_change_taken_as_resolved": "0.65 eV"}}, "failed": {"barrier for electrons": "an error in a change of 1.63 eV, against a bar of 0.50 and 1.60 for predicting no change"}}, "known_limit": "Against 12 measured cases on GaN and SiC, ten of this method's conduction edges were within about 0.8 eV, as often high as low. MgO's was about 3 eV too low, and that of an oxide of Al and Ti 1.5 eV too high. So a change in the barrier for electrons between insulators was no better than predicting none. Where our DFT code holds a lanthanide's 4f shell in the core, it uses pslibrary's PAW files with an added f projector. That projector was set by agreement with VASP, so a repeat in VASP isn't wholly independent.", "caveats": ["The learned potential treated Er as Y. DFT has Er with its 4f shell in the core, so the edges leave out any 4f levels.", "By our own rule, a cell is partly crystallised if its cations' strongest Bragg peak is over half a perfect crystal's. Glassy ones have 0.15 to 0.4 of it, and some lie between.", "The hybrid's gaps of these glasses can miss those of real films by about 2 eV either way. Silica's is 9.9 eV against a measured 8.9 (Afanas'ev and Stesmans, 2000), and MgO's barriers on GaN are 2.3 eV for holes and 0.1 for electrons, against a measured 1.2 and 2.8 (Supardan and colleagues, 2019)."], "quench_ps": 14.1, "partly_crystallised": false, "density_g_cm3": 6.489, "optical_permittivity_zz": 3.403, "gap_ev": {"r2scan": 3.943, "hse06": 4.888, "dielectric_dependent_pbe0": 6.022, "dielectric_dependent_pbe0_with_vibrations": 5.753}, "cations": {"Er": {"anions_around": 6.083, "median_bond_angstrom": 2.251}, "Mg": {"anions_around": 4.458, "median_bond_angstrom": 2.003}}, "largest_force_left_ev_angstrom": 0.058, "structure_from_learned_potential": {"lattice_angstrom": [[11.355, 0.0, 0.0], [0.0, 11.355, 0.0], [0.0, 0.0, 11.355]], "sites_fractional": [["Mg", 0.3213, 0.0919, 0.2154], ["Er", 0.4706, 0.1345, 0.6545], ["Mg", 0.9684, 0.0888, 0.7507], ["O", 0.1091, 0.6773, 0.7043], ["Er", 0.985, 0.2234, 0.5274], ["O", 0.5725, 0.5851, 0.8827], ["Er", 0.0047, 0.7759, 0.1805], ["Mg", 0.5641, 0.4726, 0.2518], ["O", 0.9631, 0.2806, 0.7063], ["O", 0.1662, 0.4375, 0.1818], ["O", 0.3662, 0.7299, 0.3676], ["Mg", 0.4172, 0.6684, 0.8938], ["O", 0.876, 0.5665, 0.9186], ["O", 0.6551, 0.5926, 0.1632], ["O", 0.8967, 0.0527, 0.5816], ["O", 0.7644, 0.3107, 0.9236], ["Mg", 0.6925, 0.2154, 0.7909], ["Mg", 0.7347, 0.1075, 0.4583], ["Er", 0.9525, 0.9092, 0.4645], ["Mg", 0.7776, 0.6791, 0.6124], ["Er", 0.5507, 0.2024, 0.1349], ["Er", 0.0726, 0.5463, 0.5554], ["O", 0.2072, 0.9381, 0.9228], ["O", 0.1132, 0.1556, 0.3895], ["Mg", 0.0333, 0.9556, 0.9471], ["O", 0.1732, 0.1411, 0.1379], ["O", 0.7797, 0.7536, 0.7643], ["Er", 0.2547, 0.5978, 0.2852], ["Er", 0.219, 0.3176, 0.3446], ["O", 0.4246, 0.3136, 0.7273], ["O", 0.9231, 0.2237, 0.1342], ["O", 0.8859, 0.5419, 0.6269], ["O", 0.3602, 0.2276, 0.5014], ["O", 0.5406, 0.1302, 0.8368], ["O", 0.3016, 0.4739, 0.4342], ["Mg", 0.6853, 0.786, 0.4208], ["O", 0.5904, 0.8576, 0.2887], ["Er", 0.7954, 0.2764, 0.2707], ["O", 0.0552, 0.3875, 0.4332], ["Er", 0.7472, 0.9458, 0.6979], ["Mg", 0.4596, 0.8408, 0.6798], ["O", 0.0634, 0.9074, 0.306], ["O", 0.0619, 0.7417, 0.9821], ["Mg", 0.0001, 0.4936, 0.3049], ["O", 0.6821, 0.0785, 0.0674], ["Mg", 0.4557, 0.8785, 0.3953], ["Er", 0.5391, 0.9666, 0.9585], ["O", 0.2754, 0.5611, 0.9321], ["O", 0.9333, 0.9447, 0.0942], ["O", 0.5556, 0.4256, 0.4185], ["O", 0.5301, 0.8017, 0.5296], ["Er", 0.6747, 0.4634, 0.0073], ["Mg", 0.8334, 0.1535, 0.9843], ["O", 0.8293, 0.4617, 0.333], ["O", 0.4204, 0.5427, 0.6559], ["O", 0.3262, 0.9815, 0.3478], ["O", 0.0844, 0.6332, 0.3821], ["O", 0.7985, 0.8319, 0.5405], ["O", 0.3864, 0.2596, 0.2442], ["O", 0.6217, 0.1718, 0.3231], ["Mg", 0.663, 0.739, 0.8839], ["Er", 0.2355, 0.0603, 0.5096], ["Mg", 0.2384, 0.7957, 0.0176], ["O", 0.8286, 0.7785, 0.2899], ["Er", 0.9573, 0.7205, 0.8163], ["Er", 0.0172, 0.0735, 0.2281], ["Er", 0.5195, 0.7296, 0.1576], ["O", 0.808, 0.2638, 0.4654], ["O", 0.1331, 0.131, 0.6595], ["O", 0.0365, 0.1304, 0.9154], ["O", 0.3565, 0.9807, 0.6492], ["O", 0.6599, 0.3571, 0.1682], ["O", 0.415, 0.7927, 0.0122], ["Er", 0.4745, 0.6102, 0.4903], ["Mg", 0.2136, 0.8405, 0.3533], ["Er", 0.7361, 0.4369, 0.5112], ["Mg", 0.2575, 0.5877, 0.7487], ["O", 0.202, 0.7546, 0.1831], ["O", 0.8025, 0.0831, 0.8219], ["O", 0.1447, 0.889, 0.528], ["Mg", 0.2476, 0.091, 0.987], ["O", 0.686, 0.3809, 0.7029], ["O", 0.997, 0.908, 0.7821], ["O", 0.1907, 0.4388, 0.6735], ["O", 0.4192, 0.5452, 0.1812], ["O", 0.6552, 0.8244, 0.04], ["Er", 0.0548, 0.5444, 0.0165], ["Er", 0.1907, 0.8722, 0.7244], ["Er", 0.7485, 0.9328, 0.1839], ["Mg", 0.3405, 0.3922, 0.5922], ["O", 0.5027, 0.3545, 0.996], ["O", 0.6757, 0.6212, 0.4853], ["O", 0.3372, 0.7477, 0.7618], ["O", 0.2687, 0.259, 0.9387], ["O", 0.0435, 0.3823, 0.9221], ["O", 0.8463, 0.0475, 0.3314], ["Er", 0.1454, 0.2844, 0.7842], ["Er", 0.8709, 0.4165, 0.7964], ["O", 0.9521, 0.5864, 0.1676], ["O", 0.6382, 0.0802, 0.5971], ["Er", 0.33, 0.4211, 0.0554], ["Mg", 0.0681, 0.2515, 0.0372], ["Mg", 0.49, 0.2659, 0.3892], ["Mg", 0.7999, 0.6108, 0.2492], ["Mg", 0.5342, 0.4562, 0.7527], ["Mg", 0.4307, 0.2499, 0.8843], ["O", 0.5803, 0.8725, 0.7968], ["O", 0.4106, 0.0755, 0.0646]]}, "structure_after_r2scan": {"lattice_angstrom": [[11.185, -0.096, 0.134], [-0.096, 11.298, 0.119], [0.134, 0.119, 11.258]], "sites_fractional": [["Mg", 0.3214, 0.0943, 0.2183], ["Er", 0.4671, 0.1343, 0.6553], ["Mg", 0.9649, 0.0865, 0.7502], ["O", 0.1049, 0.6753, 0.7061], ["Er", 0.9818, 0.2243, 0.529], ["O", 0.5715, 0.5851, 0.8831], ["Er", 0.0075, 0.7771, 0.1826], ["Mg", 0.5588, 0.4702, 0.2485], ["O", 0.9589, 0.2809, 0.7065], ["O", 0.1679, 0.4367, 0.1887], ["O", 0.3772, 0.7279, 0.3571], ["Mg", 0.4155, 0.6668, 0.8985], ["O", 0.8733, 0.5645, 0.9211], ["O", 0.6543, 0.5942, 0.1601], ["O", 0.8953, 0.0522, 0.5831], ["O", 0.7639, 0.3116, 0.9238], ["Mg", 0.6907, 0.2164, 0.7952], ["Mg", 0.7289, 0.1035, 0.453], ["Er", 0.9535, 0.9146, 0.4665], ["Mg", 0.7771, 0.676, 0.6136], ["Er", 0.5557, 0.2036, 0.1305], ["Er", 0.0723, 0.5461, 0.5571], ["O", 0.2093, 0.9427, 0.9192], ["O", 0.1113, 0.156, 0.3906], ["Mg", 0.0336, 0.9572, 0.9473], ["O", 0.1739, 0.1366, 0.1374], ["O", 0.7805, 0.7544, 0.7639], ["Er", 0.2581, 0.6004, 0.2825], ["Er", 0.2209, 0.3214, 0.3501], ["O", 0.4223, 0.3129, 0.7255], ["O", 0.9244, 0.2243, 0.1387], ["O", 0.8849, 0.5383, 0.6237], ["O", 0.358, 0.2269, 0.5014], ["O", 0.5345, 0.1292, 0.8357], ["O", 0.3053, 0.4771, 0.4322], ["Mg", 0.6911, 0.7842, 0.4173], ["O", 0.5948, 0.8584, 0.2872], ["Er", 0.794, 0.2803, 0.27], ["O", 0.0573, 0.3885, 0.439], ["Er", 0.744, 0.9448, 0.6941], ["Mg", 0.4592, 0.8419, 0.6815], ["O", 0.0654, 0.9083, 0.3065], ["O", 0.062, 0.742, 0.9815], ["Mg", 0.005, 0.4936, 0.3061], ["O", 0.684, 0.0782, 0.0665], ["Mg", 0.4601, 0.8804, 0.3966], ["Er", 0.5446, 0.9683, 0.9604], ["O", 0.2712, 0.5561, 0.9371], ["O", 0.9379, 0.9445, 0.0981], ["O", 0.5581, 0.4226, 0.4187], ["O", 0.5281, 0.7965, 0.5308], ["Er", 0.6774, 0.4676, 0.0042], ["Mg", 0.839, 0.1543, 0.9806], ["O", 0.831, 0.4598, 0.333], ["O", 0.4207, 0.5453, 0.6557], ["O", 0.3292, 0.9831, 0.3526], ["O", 0.0892, 0.6356, 0.3843], ["O", 0.8, 0.8305, 0.5394], ["O", 0.3876, 0.265, 0.2411], ["O", 0.6214, 0.1708, 0.3169], ["Mg", 0.6609, 0.7414, 0.8861], ["Er", 0.233, 0.0614, 0.5105], ["Mg", 0.2414, 0.7993, 0.0148], ["O", 0.8296, 0.7754, 0.2854], ["Er", 0.9558, 0.722, 0.8195], ["Er", 0.0154, 0.074, 0.2304], ["Er", 0.5206, 0.7312, 0.1602], ["O", 0.805, 0.2605, 0.4645], ["O", 0.1312, 0.1354, 0.6582], ["O", 0.0248, 0.1326, 0.9153], ["O", 0.3524, 0.9817, 0.6497], ["O", 0.6622, 0.3599, 0.165], ["O", 0.4198, 0.7946, 0.0129], ["Er", 0.4776, 0.6098, 0.4879], ["Mg", 0.2139, 0.8398, 0.3548], ["Er", 0.7365, 0.4344, 0.5102], ["Mg", 0.2559, 0.5864, 0.7505], ["O", 0.2043, 0.7565, 0.1822], ["O", 0.7946, 0.079, 0.8201], ["O", 0.1427, 0.8899, 0.5321], ["Mg", 0.2539, 0.0894, 0.9897], ["O", 0.6858, 0.3814, 0.7035], ["O", 0.9982, 0.9077, 0.7842], ["O", 0.1879, 0.4393, 0.6737], ["O", 0.4173, 0.5452, 0.1747], ["O", 0.6591, 0.8271, 0.0412], ["Er", 0.0559, 0.5459, 0.0134], ["Er", 0.1899, 0.8713, 0.7257], ["Er", 0.7519, 0.9316, 0.1814], ["Mg", 0.3412, 0.3938, 0.5919], ["O", 0.5027, 0.355, 0.9946], ["O", 0.6769, 0.6181, 0.4849], ["O", 0.3329, 0.7481, 0.7686], ["O", 0.2617, 0.26, 0.9398], ["O", 0.0411, 0.3848, 0.919], ["O", 0.8446, 0.039, 0.3333], ["Er", 0.141, 0.2841, 0.7832], ["Er", 0.8717, 0.4176, 0.7956], ["O", 0.9589, 0.5878, 0.168], ["O", 0.6276, 0.0665, 0.5901], ["Er", 0.3287, 0.4174, 0.0603], ["Mg", 0.0714, 0.2509, 0.0351], ["Mg", 0.491, 0.2634, 0.3871], ["Mg", 0.8003, 0.6083, 0.2461], ["Mg", 0.533, 0.4575, 0.7537], ["Mg", 0.4278, 0.2514, 0.8848], ["O", 0.5795, 0.8746, 0.7982], ["O", 0.415, 0.0764, 0.0663]]}, "run_times": ["r²SCAN and HSE06 on the channel's crystal in our DFT code (4 atoms): 11 s on 16 vCPUs (Intel Xeon).", "melt, quench and vibrations of the glass with PET-MAD, 6 runs (108 atoms): 2,392 to 3,002 s each on 4 vCPUs (AMD EPYC).", "r²SCAN relaxation of the glass in our DFT code, 6 runs (108 atoms): 88 to 420 s each on 16 vCPUs (AMD EPYC, Intel Xeon).", "levels of the glass in our DFT code, once with HSE06 and twice with dielectric-dependent PBE0, 6 runs (108 atoms): 273 to 500 s each on 16 vCPUs (AMD EPYC, Intel Xeon).", "melt and quench of the insulator on the channel with PET-MAD, 10 runs (294 atoms): 1,045 to 2,207 s each on 16 vCPUs (AMD EPYC).", "r²SCAN relaxation of the stack in our DFT code, 10 runs (384 atoms): 454 to 1,208 s each on 16 vCPUs (AMD EPYC, Intel Xeon)."]}